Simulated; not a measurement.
{"formula": "Zr4TiSiSb2", "space_group": "I4/mcm", "property": "relaxed structure and formation energy", "method": {"name": "r²SCAN", "program": "dft", "known_error": "On compounds other than oxides and halides in our tests, it missed measured formation enthalpies by 0.06 eV per atom and volumes by 1.6% on average. Its competing phases and elements may have used any of our builds. Put on one zero, their energies agreed within 0.13 meV per atom in nine of ten, but about one magnetic run in fifty ended in another state."}, "notes": ["A learned potential took the relaxation's first steps, and DFT finished it. No distortion of lower symmetry was looked for, except any that an order of spins or orbitals brings, so the crystal may be unstable against one.", "The values with spin–orbit coupling rest on a further run, with no atom moved. All the others leave it out.", "The hull is built from a list of measured and predicted phases of these elements, in the same method. Most of those were relaxed by a learned potential and then loosely by DFT, which in a few left the potential's cell as it was.", "In our tests the cohesive energies of 22 transition metals missed by 0.4 eV per atom on average, and a compound carries its elements' errors in proportion.", "The states at the Fermi level are averaged over about 0.1 eV.", "Our list of phases has no other structure of this formula, so none was compared."], "values": {"formation_energy_eV_per_atom": -0.865, "energy_above_hull_meV_per_atom": 0, "cohesive_energy_eV_per_atom": 5.52, "band_gap_eV": 0.0, "states_at_fermi_level_per_eV_per_atom": 0.68, "unenhanced_sommerfeld_coefficient_mJ_per_K2_per_mol_of_atoms": 1.59, "density_g_per_cm3": 7.03, "volume_Å3_per_atom": 20.2, "magnetic_order": "none", "formation_energy_with_spin_orbit_eV_per_atom": -0.864, "band_gap_with_spin_orbit_eV": 0.0, "states_at_fermi_level_with_spin_orbit_per_eV_per_atom": 0.68, "dimensions_of_bonding": 3, "is_polar": false, "nearest_neighbours_Å": {"Si–Si": 2.68, "Ti–Ti": 2.68, "Ti–Sb": 2.77, "Zr–Si": 2.79}, "neighbours": {"Zr": "2 Si at 2.79 Å, 4 Sb (2 at 2.97 and 2 at 3.18 Å), 7 Zr at 3.19 to 3.46 Å and 2 Ti at 3.57 Å", "Ti": "2 Ti at 2.68 Å, 4 Sb at 2.77 Å and 8 Zr at 3.57 Å", "Si": "2 Si at 2.68 Å and 8 Zr at 2.79 Å", "Sb": "2 Ti at 2.77 Å and 8 Zr (4 at 2.97 and 4 at 3.18 Å)"}, "shortest_distances_of_other_pairs_Å": {"Sb–Sb": 3.96}, "lowest_mixture_of_other_formulas": [{"formula": "Zr5SiSb2", "space_group": "I4/mcm", "share_of_atoms": 0.571, "formation_energy_eV_per_atom": -0.864, "structure_is_by_analogy": true}, {"formula": "ZrTiSb", "space_group": "I4/mmm", "share_of_atoms": 0.268, "formation_energy_eV_per_atom": -0.729, "structure_is_by_analogy": true}, {"formula": "Zr2Ti3Si4", "space_group": "P2_1/c", "share_of_atoms": 0.107, "formation_energy_eV_per_atom": -0.961, "structure_is_from": "Alexandria"}, {"formula": "Zr5SiSb3", "space_group": "P6_3/mcm", "share_of_atoms": 0.054, "formation_energy_eV_per_atom": -0.895, "structure_is_from": "the Materials Project"}], "energy_above_that_mixture_meV_per_atom": -25}, "structure": {"cell": {"a": 10.973, "c": 5.37}, "sites": [["Zr", "16k", 0.0781, 0.2089, 0], ["Ti", "4b", 0, 0.5, 0.25], ["Si", "4a", 0, 0, 0.25], ["Sb", "8h", 0.1564, 0.6564, 0]], "relaxed_in": "r²SCAN", "before_relaxation": {"source": "a calculated one, made by putting other elements into a structure from the Materials Project or the Crystallography Open Database and relaxing it with the learned potential PET-OMat", "space_group": "I4/mcm", "cell": {"a": 11.036, "c": 5.318}, "sites": [["Zr", "16k", 0.0778, 0.2083, 0], ["Ti", "4b", 0, 0.5, 0.25], ["Si", "4a", 0, 0, 0.25], ["Sb", "8h", 0.1568, 0.6568, 0]]}}, "notes_on_the_results": {"notes": ["The formation energy is relative to ω-Zr (lower in r²SCAN than its usual form), ω-Ti (lower in r²SCAN than its usual form), diamond Si and rhombohedral Sb.", "No lower state came from starting with parallel or opposed spins."]}, "run_times": {"relaxation_and_ground_state": ["The learned potential PET-MAD, first guess at the structure, which DFT may not use (16 atoms): 14 s on 4 vCPUs (AMD EPYC).", "r²SCAN single point, 4 runs (16 atoms): from 13 s (160 k-points, light settings) to 24 s (320 k-points) on 4 vCPUs (AMD EPYC), summing to 69 s.", "r²SCAN single point, 8 runs (spin-polarised, light settings): from 6 s (16 atoms, 160 k-points) to 52 s (32 atoms, 96 k-points) on 16 vCPUs (AMD EPYC), summing to 3.5 min.", "r²SCAN relaxation (16 atoms, 160 k-points, 6 steps): 16 s on 16 vCPUs (AMD EPYC).", "r²SCAN single point with band energies (16 atoms, 160 k-points, bands at 82 k-points): 16 s on 16 vCPUs (AMD EPYC).", "r²SCAN single point with density of states (16 atoms, 81 k-points, 648-point k-mesh for the density of states): 15 s on 16 vCPUs (AMD EPYC).", "r²SCAN+SOC single point with density of states (16 atoms, 81 k-points, 648-point k-mesh for the density of states): 27 s on 16 vCPUs (AMD EPYC).", "Together these used 81 vCPU-minutes."]}}